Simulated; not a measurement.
{"formula": "Cs2NaMoCl6", "space_group": "Fm-3m", "property": "effective masses", "method": {"name": "r²SCAN+U+rVV10 without spin–orbit coupling or phonons, as the bare bands' conductivity masses, averaged over each edge's carriers at 300 K", "program": "The DFT code and BoltzTraP2 26.3.1", "known_error": "We have no test on magnets, whose masses depend strongly on the functional and the U."}, "notes": ["The distance to the next band is the least at one k-point, among the states within 0.1 eV of the edge.", "The masses are averaged over magnetic domains.", "The moments are held in their order, which a real crystal may have lost at 300 K. Another order, even of nearly the same energy, can halve or double a heavy mass.", "These masses can depend strongly on the U, and with the same U two codes differed by a quarter in one of our tests. Real carriers in such a crystal may hop as small polarons, which are left out.", "The remaining notes are on the crystal's structure and ground state.", "r²SCAN+U+rVV10 can choose the wrong magnetic order, or give one to a crystal that really has none."], "caution": "The crystal's structure or ground state is in some doubt; see the notes after the results.", "values": {"electron_mass_mₑ": 1.1, "electron_density_of_states_mass_mₑ": 1.1, "effective_density_of_conduction_states_at_300_K_per_cm3": 3e+19, "distance_to_the_next_conduction_band_of_its_spin_eV": 0.23, "hole_mass_mₑ": 2.8, "hole_density_of_states_mass_mₑ": 3.7, "effective_density_of_valence_states_at_300_K_per_cm3": 1.8e+20, "distance_to_the_next_valence_band_of_its_spin_eV": 0.11}, "structure": {"cell": {"a": 10.371}, "sites": [["Cs", "8c", 0.25, 0.25, 0.25], ["Na", "4a", 0, 0, 0], ["Mo", "4b", 0.5, 0.5, 0.5], ["Cl", "24e", 0.2618, 0, 0]], "relaxed_in": "r²SCAN+U+rVV10 (U = 2.7 eV on Mo)", "starting_structure": "a calculated one from the Materials Project"}, "ground_state": {"method": "r²SCAN+U+rVV10", "program": "dft", "energy_above_hull_meV_per_atom": 0, "magnetic_order": "antiferromagnetic"}, "notes_on_the_results": {"notes": ["The magnetic cell is twice as large as the crystal's primitive cell. That folds the bands, so the next band can be the same one, brought from another wavevector.", "The remaining notes are on the crystal's structure and ground state.", "The gap in r²SCAN+U+rVV10 may be too narrow, but a U on Mo or W can also open a gap in a crystal that is really a metal."]}, "run_times": {"this_property": ["r²SCAN+U+rVV10 single point with band energies, 6 runs (20 atoms, 108 k-points, spin-polarised): from 10 s (bands at 1 k-point) to 70 s (bands at 320 k-points) on 16 vCPUs (AMD EPYC), summing to 3.6 min.", "BoltzTraP2, band interpolation and Boltzmann transport (20 atoms, 10 bands, 208 irreducible k-points): 3 s on 4 vCPUs (AMD EPYC).", "Together these used 58 vCPU-minutes."]}}